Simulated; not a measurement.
{"what": "The passage of one Bi atom through monolayer 1H-WSe₂ with two neighbouring Se vacancies in the upper face.", "series": ["Metals through monolayer 1H-WSe₂ with two neighbouring Se vacancies in the upper face (the metal changes)", "Bi through openings in monolayer 1H-WSe₂ (the opening changes)"], "method": "Plane-wave PAW DFT in our DFT code, with a smooth cutoff about 450 eV, Gaussian smearing of 0.01 eV, a dipole correction and a search for lower electronic states at each minimum and top. Structures, and every value that names no other method, are from r²SCAN+rVV10 on Γ alone, at its own lattice constant. The values of HSE06+rVV10, rev-vdW-DF2, RPBE are single points at those structures, and not their own minima or saddles. HSE06's rVV10 has our DFT code's own fitted damping. RPBE has no dispersion. Each value under energies includes the change that r²SCAN+rVV10 gave on a Γ-centred 3×3 k-mesh. The periodic cell is neutral, with one guest, and the sheet free-standing, with no substrate, metal film or field. Energies are static, with no zero-point or thermal terms, and with collinear spin and no spin–orbit coupling.", "search": "The learned potential PET-MAD-S 1.6 proposed the structures: it dropped the atom on up to ten spots of each face (or of one, where they're alike) and put it at 16 random places in the sheet, all within 2.3 Å of the defect's middle, and relaxed 14 ways through, of which 1 had its minima relaxed in DFT. The minima and tops given here were then relaxed in r²SCAN+rVV10, with every atom free and the cell fixed, the tops by a climbing elastic band. The atom was also dropped into the widest channel in r²SCAN+rVV10 itself. The path is the lowest over all those hops, which may be joined through copies by symmetry. Hops that looked far lower than the highest weren't climbed. No path was tried on which the atom stays behind in place of one of the sheet's, so a lower route may exist.", "lab_check": "The barriers are unchecked, as we found no measured one for a metal's passage through a known opening. Against related measurements, mostly on supported sheets or bulk crystals, r²SCAN+rVV10 missed two of our marks. Taking a top under the free atom's energy plus 0.3 eV as passable, it gave 4 of 5 reported outcomes (3 of them inferred with DFT's help), but not the only one that was blocked, Au at bilayer silica. For K on graphene it gave a binding 46% (0.46 eV) stronger, and a height just over 7% lower, than those on graphite, against marks of 25% and 7%. It met our marks on 6 bond lengths in graphene's holes (1.2% off on average; 4 are EXAFS fits of N-doped carbon powders) and on adatoms' sites and magnetism (5 of 6 right, but not Co's site).", "known_errors": "The search can miss a lower path or minimum. A second one, with other random starts and twice the effort, moved 5 of 58 random cases' barriers by over 0.1 eV: one down by 0.4 eV (53%), and four up by 8 to 14%. Another learned potential led DFT to a barrier over 0.1 eV lower in 2 of 27 (by 4 to 5%), and to such a deeper minimum in 1 of 28 (by 7% of its binding). Cells about twice as large moved 10 barriers by 0.05 eV on average (1.5% of their mean, but 45% of the smallest), and their binding energies by up to 7%, though the cases that depend most on the k-mesh weren't among them. In 4 cases VASP, on the same structures, differed by up to 0.02 eV in the barrier (at most 8%) and up to 0.13 eV in the binding energy (29% of that one).", "definitions": "A minimum counts if the guest has pulled none of the sheet's atoms from its place and lies within 3.1 Å of the defect's axis, or else only where no other was found. A landing is the lowest such one that an atom dropped from that side relaxed into, which can lie within the sheet, or at which the proposed paths stopped at over 2.2 Å from the middle on that side, if the way from there has the same top. A barrier is the path's top over that landing, so it leaves out the energy to get away again afterwards. The binding energy is the free atom's and the empty sheet's, less that of the deepest minimum that counts, which needn't lie on the path. A height is over the sheet's middle plane, as that lies about the atom. The solid metal is rhombohedral Bi.", "empty_sheet": {"cell": "W27Se52", "unstrained_lattice_constant_A": 3.299, "faces_are_alike": false, "widest_straight_channel_radius_to_the_nuclei_A": 1.67, "cell_moment_muB": {"r²SCAN+rVV10": 0.0, "HSE06+rVV10": 0.0, "rev-vdW-DF2": 0.0, "RPBE": 0.0}, "highest_filled_and_lowest_empty_level_from_the_upper_vacuum_eV": {"r²SCAN+rVV10": [-5.39, -4.25], "HSE06+rVV10": [-5.62, -4.1]}, "about": "This is the lowest form that was found from starts near the plain cut. One whose atoms have hopped to other sites could be lower.", "largest_move_as_the_opening_relaxed_A": 0.35}, "free_atom_moment_muB": {"r²SCAN+rVV10": 3.0, "HSE06+rVV10": 3.0, "rev-vdW-DF2": 3.0, "RPBE": 3.0}, "energies": {"barrier_from_above_eV": {"r²SCAN+rVV10": 6.68, "HSE06+rVV10": 6.86, "rev-vdW-DF2": 6.4, "RPBE": 6.33}, "barrier_from_below_eV": {"r²SCAN+rVV10": 4.01, "HSE06+rVV10": 3.69, "rev-vdW-DF2": 3.62, "RPBE": 4.25}, "binding_energy_eV": {"r²SCAN+rVV10": 2.95, "HSE06+rVV10": 3.5, "rev-vdW-DF2": 3.09, "RPBE": 2.03}, "top_over_the_free_atom_eV": {"r²SCAN+rVV10": 3.73, "HSE06+rVV10": 3.36, "rev-vdW-DF2": 3.31, "RPBE": 4.3}, "deepest_minimum_over_the_solid_metal_eV": {"r²SCAN+rVV10": -0.4}, "top_over_the_solid_metal_eV": {"r²SCAN+rVV10": 6.28}, "deepest_minimum_over_an_adatom_on_the_perfect_sheet_eV": {"r²SCAN+rVV10": -2.66, "HSE06+rVV10": -3.15, "rev-vdW-DF2": -2.76, "RPBE": -2.09}, "top_over_an_adatom_on_the_perfect_sheet_eV": {"r²SCAN+rVV10": 4.02, "HSE06+rVV10": 3.7, "rev-vdW-DF2": 3.64, "RPBE": 4.24}}, "agreement": {"barrier_from_above": "The 4 functionals span 0.53 eV (8% of r²SCAN+rVV10's value), and agree on the sign.", "binding_energy": "The 4 functionals span 1.47 eV (50% of r²SCAN+rVV10's value), and agree on the sign.", "top_over_the_free_atom": "The 4 functionals span 0.99 eV (27% of r²SCAN+rVV10's value), and agree on the sign."}, "rates": {"about": "log₁₀ of the passages a second of an atom at the upper landing, by Arrhenius's law with an assumed, and not calculated, attempt frequency of 10¹³ per second. It leaves out getting away on the far side, and the atom's leaving by easier ways.", "at_100_C": {"r²SCAN+rVV10": -77.2, "HSE06+rVV10": -79.7, "rev-vdW-DF2": -73.4, "RPBE": -72.5, "spread_in_decades": 7.2}, "at_400_C": {"r²SCAN+rVV10": -37.0, "HSE06+rVV10": -38.4, "rev-vdW-DF2": -34.9, "RPBE": -34.4, "spread_in_decades": 4.0}}, "landing_from_above": {"height_A": 2.13, "nearest_neighbours_A": {"W": [2.85, 2.87, 2.94]}, "guest_hirshfeld_moment_muB": 0.19, "guest_bader_charge_e": 0.14, "largest_move_of_a_sheet_atom_A": 0.27, "cell_moment_muB": {"r²SCAN+rVV10": 1.0, "HSE06+rVV10": 1.0, "rev-vdW-DF2": 1.0, "RPBE": 1.0}, "highest_filled_and_lowest_empty_level_from_the_upper_vacuum_eV": {"r²SCAN+rVV10": [-5.22, -4.88], "HSE06+rVV10": [-5.45, -4.81]}}, "landing_from_below": {"height_A": -4.88, "nearest_neighbours_A": {"Se": [3.7, 3.71, 3.72]}, "guest_hirshfeld_moment_muB": 2.67, "guest_bader_charge_e": 0.07, "largest_move_of_a_sheet_atom_A": 0.01, "cell_moment_muB": {"r²SCAN+rVV10": 3.0, "HSE06+rVV10": 3.0, "rev-vdW-DF2": 3.0, "RPBE": 3.0}, "highest_filled_and_lowest_empty_level_from_the_upper_vacuum_eV": {"r²SCAN+rVV10": [-5.17, -4.25], "HSE06+rVV10": [-5.4, -4.11]}}, "top_of_the_path": {"height_A": -1.57, "nearest_neighbours_A": {"Se": [2.58, 2.6], "W": [2.69, 3.07, 3.29]}, "guest_hirshfeld_moment_muB": 0.12, "guest_bader_charge_e": 0.55, "sheet_bonds_opened": ["Se–W from 2.49 to 4.48 Å", "Se–W from 2.51 to 4.12 Å"], "sheet_bonds_made": ["Se–W from 3.82 to 2.72 Å"], "largest_move_of_a_sheet_atom_A": 1.24, "cell_moment_muB": {"r²SCAN+rVV10": 1.0, "HSE06+rVV10": 1.0, "rev-vdW-DF2": 1.0, "RPBE": 1.0}, "highest_filled_and_lowest_empty_level_from_the_upper_vacuum_eV": {"r²SCAN+rVV10": [-5.04, -4.55], "HSE06+rVV10": [-5.26, -4.44]}, "energy_of_bending_the_sheet_alone_eV": 7.07}, "path": {"about": "From above to below, in r²SCAN+rVV10, without the finer mesh. Energies count from the landing from above, and the images' include the smearing's entropy.", "steps": [{"minimum_eV": 0.0, "height_A": 2.13, "nearest_neighbours_A": {"W": [2.85, 2.87, 2.94]}}, {"hop": "climbed", "top_eV": 6.66, "images_height_A": [2.13, 1.21, -0.15, -1.57, -2.95, -3.95, -4.65, -5.14, -4.2], "images_eV": [0.0, 2.96, 5.64, 6.66, 5.24, 4.07, 3.41, 2.73, 3.49], "images_cell_moment_muB": [1.0, 1.0, 1.0, 1.0, 1.0, 3.0, 3.0, 3.0, 1.0], "its_dips_relaxed": [{"minimum_eV": 2.68, "height_A": -4.91, "nearest_neighbours_A": {"Se": [3.67, 3.76, 3.77]}}]}, {"minimum_eV": 3.49, "height_A": -4.2, "nearest_neighbours_A": {"Se": [2.67]}}, {"hop": "not climbed, as it looked far lower than the highest"}, {"minimum_eV": 2.92, "height_A": -4.34, "nearest_neighbours_A": {"Se": [2.65]}}, {"hop": "not climbed, as it looked far lower than the highest"}, {"minimum_eV": 2.83, "height_A": -4.23, "nearest_neighbours_A": {"Se": [2.63]}}, {"hop": "not climbed, as it looked far lower than the highest"}, {"minimum_eV": 2.67, "height_A": -4.88, "nearest_neighbours_A": {"Se": [3.7, 3.71, 3.72]}}], "crosses_this_far_from_the_axis_A": 1.2}, "structures": {"about": "Cartesian positions in Å, from r²SCAN+rVV10, of the guest and of 24 of the sheet's atoms about its way.", "cell": [[14.846, 8.572, 0.0], [-14.846, 8.572, 0.0], [0.0, 0.0, 17.0]], "empty": ["W 2.30 -0.55 -0.15", "Se 3.95 -1.41 1.60", "Se 4.11 -1.41 -1.70", "Se -3.97 1.44 1.63", "Se -4.11 1.45 -1.69", "W -0.72 -0.41 -0.25", "Se 0.80 -1.45 -1.93", "W -2.35 2.32 -0.11", "Se -0.86 1.42 -1.93", "Se -2.41 4.18 1.62", "Se -2.49 4.28 -1.70", "W 0.68 2.27 -0.15", "Se 2.18 1.26 1.59", "Se 2.45 1.41 -1.73", "Se 0.75 4.13 1.60", "Se 0.83 4.26 -1.70", "W -2.40 -3.26 -0.02", "Se -0.74 -4.16 1.63", "Se -0.80 -4.28 -1.69", "W 0.84 -3.19 -0.11", "Se 2.41 -4.18 1.62", "W -4.03 -0.44 -0.02", "Se -2.20 -1.27 1.57", "Se -2.45 -1.41 -1.76"], "landing_from_above": ["Bi -0.73 1.22 2.11", "W 2.34 -0.56 -0.11", "Se 3.99 -1.43 1.61", "Se 4.11 -1.41 -1.70", "Se -4.09 1.43 1.68", "Se -4.10 1.44 -1.63", "W -0.66 -0.59 -0.09", "Se 0.84 -1.45 -1.91", "W -2.43 2.40 0.02", "Se -0.84 1.37 -1.66", "Se -2.46 4.28 1.70", "Se -2.48 4.28 -1.66", "W 0.80 2.34 -0.05", "Se 2.40 1.31 1.61", "Se 2.48 1.41 -1.70", "Se 0.81 4.23 1.66", "Se 0.82 4.28 -1.67", "W -2.44 -3.33 -0.04", "Se -0.76 -4.19 1.61", "Se -0.80 -4.29 -1.71", "W 0.83 -3.21 -0.12", "Se 2.41 -4.19 1.61", "W -4.09 -0.47 0.02", "Se -2.36 -1.44 1.63", "Se -2.45 -1.41 -1.69"], "landing_from_below": ["Bi 1.01 0.59 -5.03", "W 2.30 -0.54 -0.15", "Se 3.95 -1.41 1.60", "Se 4.11 -1.41 -1.71", "Se -3.97 1.44 1.63", "Se -4.11 1.45 -1.69", "W -0.72 -0.41 -0.26", "Se 0.80 -1.45 -1.93", "W -2.35 2.32 -0.11", "Se -0.86 1.42 -1.93", "Se -2.41 4.18 1.62", "Se -2.49 4.28 -1.70", "W 0.68 2.27 -0.15", "Se 2.18 1.26 1.59", "Se 2.46 1.42 -1.73", "Se 0.75 4.12 1.60", "Se 0.83 4.26 -1.71", "W -2.40 -3.26 -0.02", "Se -0.74 -4.16 1.63", "Se -0.80 -4.29 -1.69", "W 0.84 -3.20 -0.11", "Se 2.42 -4.18 1.62", "W -4.03 -0.44 -0.02", "Se -2.20 -1.27 1.57", "Se -2.45 -1.41 -1.77"], "top_of_the_path": ["Bi -1.28 0.03 -1.84", "W 2.62 -0.57 -0.22", "Se 4.03 -1.43 1.65", "Se 4.34 -1.51 -1.76", "Se -3.82 1.46 1.34", "Se -4.25 1.49 -1.89", "W 0.09 -0.81 0.31", "Se 1.11 -1.62 -1.88", "W -2.36 2.56 -0.48", "Se -0.83 2.43 -2.65", "Se -2.41 4.17 1.47", "Se -2.61 4.60 -1.84", "W 0.52 2.45 -0.37", "Se 1.66 1.08 1.50", "Se 2.44 1.45 -1.79", "Se 0.68 4.12 1.51", "Se 0.92 4.49 -1.77", "W -2.44 -3.34 -0.09", "Se -0.77 -4.17 1.63", "Se -0.80 -4.36 -1.70", "W 0.88 -3.35 -0.12", "Se 2.44 -4.20 1.67", "W -4.10 -0.48 -0.23", "Se -2.22 -1.30 1.45", "Se -3.04 -1.88 -2.15"]}, "run_times": ["relaxation with r²SCAN+rVV10 in our DFT code (3 atoms): 8 s on 8 vCPUs (AMD EPYC).", "starting structures, relaxed by the learned potential PET-MAD-S 1.6 (79 atoms): 58 s on 4 vCPUs (AMD EPYC).", "r²SCAN+rVV10 relaxations in our DFT code, with searches for lower electronic states, 28 runs (79 to 80 atoms): 139 to 1,387 s each on 16 vCPUs (AMD EPYC, Intel Xeon).", "a search for resting places and paths, by the learned potential PET-MAD-S 1.6 (80 atoms): 1,689 s on 8 vCPUs (AMD EPYC).", "r²SCAN+rVV10 climbing elastic band in our DFT code, with a search for lower electronic states at its top (80 atoms): 3,632 s on 16 vCPUs (AMD EPYC).", "single points in our DFT code, with searches for lower electronic states, by r²SCAN+rVV10, rev-vdW-DF2, RPBE, 5 runs (1 to 80 atoms): 51 to 1,078 s each on 16 vCPUs (AMD EPYC, Intel Xeon).", "HSE06+rVV10 single point in our DFT code, started from r²SCAN+rVV10's, with searches for lower electronic states, 3 runs (80 atoms): 56 to 82 s each on one H100.", "single points in our DFT code, with searches for lower electronic states, by r²SCAN+rVV10 (79 atoms): 322 s on 16 vCPUs (AMD EPYC).", "HSE06+rVV10 single point in our DFT code, started from r²SCAN+rVV10's, with searches for lower electronic states, 2 runs (1 to 79 atoms): 17 to 45 s each on one H200.", "r²SCAN+rVV10 relaxation of the solid metal in our DFT code (2 atoms): 22 s on 8 vCPUs (AMD EPYC)."]}